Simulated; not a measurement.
{"formula": "SrSn2Bi", "space_group": "P4/mmm", "property": "orbital make-up of the electronic states", "method": {"name": "r²SCAN+rVV10, with Löwdin's projections of the states", "program": "our DFT code", "known_error": "In our tests on 61 crystals, our DFT code and VASP agreed within 0.05 eV on a centre and 1 point on a share nine times in ten, but another choice of orbitals often changes a share by 10 to 60% of itself, and typically moves a centre by 0.1 eV, or by 0.3 for an early metal's d and 0.7 for a metal's p."}, "notes": ["Our DFT code projects the states on free atoms' orbitals, made orthogonal by Löwdin's method, and our own script averages over energy, so counts and shares are approximate.", "A shell's centre is the mean energy of the middle 80% of its filled states, over all its element's atoms, and its marks are the means around their 10% and 90% points. Its count includes its share of the bonds, so a formally empty shell has one too.", "Energies are from the Fermi level, and states are counted down to −17 eV. A shell may have gaps between its marks, so its centre is a mean and needn't be a level. Weight in a distant band can pull a mark far out, and the centre too.", "Densities of states are of both spins, and are converged to about 5%, except beside narrow peaks and in dips. Those at the Fermi level are averaged over about 0.1 eV, so beside a steep edge they take in its tail.", "The rest of the states lies in shells that aren't named, such as most elements' outer s, or in no orbital, as between the atoms. Most metals' empty p shells aren't projected on, so their neighbours' counts and shares take in part of that weight.", "The empty d shell of Sr is projected on for the shares, and not for the counts.", "The d shell of Sr is wide enough to take in part of the neighbours' states, so its weight at the Fermi level can be too high.", "These states are calculated without spin–orbit coupling, which would split Bi 6p and Sn 5p."], "values": {"filled_shells": {"Sn 5s": {"electrons_per_atom": 1.7, "centre_eV": -6.88, "lower_mark_eV": -8.7, "upper_mark_eV": -2.3}, "Sn 5p": {"electrons_per_atom": 2.6, "centre_eV": -2.54, "lower_mark_eV": -6.8, "upper_mark_eV": -0.5}, "Bi 6s": {"electrons_per_atom": 1.9, "centre_eV": -10.98, "lower_mark_eV": -11.7, "upper_mark_eV": -6.0}, "Bi 6p": {"electrons_per_atom": 3.5, "centre_eV": -2.58, "lower_mark_eV": -5.9, "upper_mark_eV": -0.8}}, "states_at_the_fermi_level_per_eV_per_atom": 0.63, "mean_states_per_eV_per_atom_in_ranges_from_the_fermi_level": {"−1.5 to 0 eV": 0.45, "−0.3 to 0 eV": 0.5, "0 to 0.3 eV": 0.55, "0 to 1.5 eV": 0.51}, "shares_at_the_fermi_level_percent": {"Sn 5p": 57, "Bi 6p": 16, "Sr 4d": 15, "Sn 5s": 6, "Bi 6s": 3, "the rest": 4}, "states_at_the_fermi_level_per_eV_per_atom_of_its_element": {"Sr 4d": 0.37, "Sn 5s": 0.07, "Sn 5p": 0.72, "Bi 6s": 0.072, "Bi 6p": 0.41}}, "structure": {"cell": {"a": 4.809, "c": 5.078}, "sites": [["Sr", "1a", 0, 0, 0], ["Sn", "2e", 0, 0.5, 0.5], ["Bi", "1c", 0.5, 0.5, 0]], "relaxed_in": "r²SCAN+rVV10", "starting_structure": "a calculated one from the Alexandria database"}, "ground_state": {"method": "r²SCAN+rVV10", "program": "our DFT code", "energy_above_hull_meV_per_atom": 78, "magnetic_order": "none"}, "notes_on_the_results": {"notes": ["Within 1.5 eV of the Fermi level the density of states, per eV and atom and averaged over about 0.1 eV, is highest (0.67) at +0.65 eV. Within 1.5 eV of the Fermi level it is lowest (0.37) at −0.50 eV."]}, "run_times": {"this_property": ["Our DFT code, r²SCAN+rVV10 single point with density of states, 2 runs (4 atoms, 448 k-points, 2,548-point k-mesh for the density of states): 25 to 28 s each on 4 vCPUs (AMD EPYC).", "Of these, the runs added for the analysis of the shells (methods run: r²SCAN+rVV10) used 1.9 vCPU-minutes.", "Of these, the runs added for the analysis of the Fermi level (methods run: r²SCAN+rVV10) used 1.7 vCPU-minutes.", "A calculation may also rest on runs that weren't added for it."]}}